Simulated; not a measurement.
{"formula": "Sr6PdAu2N", "space_group": "P2_1/c", "property": "electric field gradients and quadrupole couplings", "method": {"name": "r²SCAN", "program": "dft", "known_error": "These runs use's own PAW data, which differ from the ground state's."}, "notes": ["The gradients are for atoms at rest. Vzz is the tensor's principal value of largest size. A coupling is the size of eQVzz/h, for the isotope's tabulated quadrupole moment Q (Stone, IAEA, INDC(NDS)-0833, 2021). A site's number counts its element's sites in the structure's order.", "Spin–orbit coupling is left out, which can move the gradients at and beside Au. In our tests it moved some heavy elements' by next to nothing, and Bi's in Bi₂Se₃ by over half."], "caution": "Some of these results are doubtful; see the notes after them.", "structure": {"cell": {"a": 7.261, "b": 7.981, "c": 12.684, "beta": 123.27}, "sites": [["Sr", "4e", 0.1484, 0.1701, 0.4451], ["Sr", "4e", 0.2784, 0.7074, 0.4388], ["Sr", "4e", 0.3914, 0.0354, 0.2685], ["Pd", "2a", 0, 0, 0], ["Au", "4e", 0.2026, 0.0979, 0.7444], ["N", "2d", 0.5, 0, 0.5]], "relaxed_in": "r²SCAN", "starting_structure": "a calculated one from the Alexandria database"}, "values": {"sites": {"Sr1": {"Vzz_1e21_V_per_m2": -10.2, "asymmetry": 0.12, "isotope": "87Sr", "quadrupole_coupling_size_MHz": 75.0, "highest_NQR_line_MHz": 12.5}, "Sr2": {"Vzz_1e21_V_per_m2": -10.4, "asymmetry": 0.19, "isotope": "87Sr", "quadrupole_coupling_size_MHz": 77.0, "highest_NQR_line_MHz": 12.8}, "Sr3": {"Vzz_1e21_V_per_m2": -10.5, "asymmetry": 0.39, "isotope": "87Sr", "quadrupole_coupling_size_MHz": 77.6, "highest_NQR_line_MHz": 12.8}, "Pd": {"Vzz_1e21_V_per_m2": null}, "Au": {"Vzz_1e21_V_per_m2": 8.11, "asymmetry": 0.55, "Vzz_axis": "at 23° to its shortest bond (to Sr)", "isotope": "197Au", "quadrupole_coupling_size_MHz": 107, "highest_NQR_line_MHz": 56.3}, "N": {"Vzz_1e21_V_per_m2": 1.0, "asymmetry": 0.55, "isotope": "14N", "quadrupole_coupling_size_MHz": 0.493, "highest_NQR_line_MHz": 0.437}}}, "ground_state": {"method": "r²SCAN", "program": "dft", "energy_above_hull_meV_per_atom": 67, "magnetic_order": "none"}, "notes_on_the_results": {"notes": ["In 10²¹ V/m², Vzz comes out as −1.78 (asymmetry 0.77) at Pd. That isn't given as a value, since it's what is left of large parts that cancel, on which our codes have disagreed.", "By Löwdin's projections in the DFT code, Au's d orbitals hold 9.71 electrons, and dxy + dx²−y² − (dxz + dyz)/2 − dz² is +0.01, with z along the axis of Vzz. These counts move charge from anions to cations, so they compare only between sites with like neighbours, and to about 0.03 electron. A positive imbalance makes Vzz more positive, but uneven p orbitals, which aren't counted, often outweigh it.", "The gradient at Au is less sure than the known error says. Those of linear gold(I) were 11 to 38% too small, and those of square-planar gold(III) up to 1.9 mm/s off, most of all where the measured one is near zero.", "At Sr1, Sr2, Sr3 and N, a coarser mesh of k-points may change the gradient by up to a quarter, or by 0.04 × 10²¹ V/m² where it is small."]}, "run_times": {"this_property": ["r²SCAN single point with electric field gradients (20 atoms, 288 k-points): 96 s on 16 vCPUs (Intel Xeon).", "r²SCAN single point with electric field gradients on a coarser k-mesh as a check (20 atoms, 168 k-points): 2.8 min on 4 vCPUs (Intel Xeon).", "r²SCAN single point (20 atoms, 168 k-points): 86 s on 16 vCPUs (Intel Xeon).", "Together these used 60 vCPU-minutes."]}}